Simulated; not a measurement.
{"formula": "C16H8O10V2", "space_group": "I4_122", "property": "infrared spectrum", "method": {"name": "r²SCAN+rVV10, from the harmonic vibrations at Γ and the Born charges, with those charges from Berry phases, and with the electronic permittivity in HSE06", "program": "dft", "known_error": "In our tests of r²SCAN on 200 measured infrared and Raman lines of 41 crystals, half of the frequencies were within 1.6% and nine in ten within 7%, soft ones worst, but no intensity was compared with a measurement; none of those tests was on a magnet."}, "notes": ["In our tests HSE06's electronic permittivity was 5% below the measured one in MnO, and 7 to 25% below PBEsol+U's in four oxides.", "By symmetry, the optical modes are 24A1 + 25B1 + 26B2, seen in Raman spectra alone; 26A2, seen in infrared spectra alone; and 56E, seen in both Raman and infrared spectra.", "Only a few kinds of bond are examined in naming a mode's motion, so it may also stretch others.", "The lines are at their harmonic, transverse frequencies. Stability away from Γ wasn't calculated. Intensities are areas, averaged over directions and for a mole of the formula as it's written. A relative one has the largest as 100, and is null where symmetry forbids the line. Brackets give the direction of the field that is absorbed. Only the main shares of the kinetic energy are given.", "Harmonic stretches of bonds to H lie several per cent above the real ones.", "The remaining notes are on the crystal's structure and ground state.", "Without a U, the gap in r²SCAN+rVV10 of a compound with moments on an open d shell can be several times too narrow.", "r²SCAN+rVV10 can choose the wrong magnetic order, or give one to a crystal that really has none."], "values": {"infrared_active_lines": 82, "strongest_line_cm-1": 1532, "its_intensity_km_per_mol": 3850, "total_intensity_km_per_mol": 15350, "highest_polar_longitudinal_frequency_cm-1": 3788, "lines": [{"frequency_cm-1": 52, "symmetry": "E (⊥ c)", "relative_intensity": 0, "raman_active": true, "kinetic_energy": "C 75%, O 15%"}, {"frequency_cm-1": 66, "symmetry": "E (⊥ c)", "relative_intensity": 0, "raman_active": true, "kinetic_energy": "C 56%, O 39%"}, {"frequency_cm-1": 68, "symmetry": "A2 (∥ c)", "relative_intensity": 0, "raman_active": false, "kinetic_energy": "O 66%, C 29%", "motion": "turns C₁₆H₆O₈ groups"}, {"frequency_cm-1": 106, "symmetry": "A1", "relative_intensity": null, "raman_active": true, "kinetic_energy": "O 68%, C 24%", "motion": "bends C₁₆H₆O₈ groups"}, {"frequency_cm-1": 107, "symmetry": "B1", "relative_intensity": null, "raman_active": true, "kinetic_energy": "C 56%, O 35%", "motion": "shifts C₁₆H₆O₈ groups"}, {"frequency_cm-1": 116, "symmetry": "E (⊥ c)", "relative_intensity": 0, "raman_active": true, "kinetic_energy": "O 67%, C 28%"}, {"frequency_cm-1": 117, "symmetry": "B2", "relative_intensity": null, "raman_active": true, "kinetic_energy": "O 58%, C 28%", "motion": "bends C₁₆H₆O₈ groups"}, {"frequency_cm-1": 126, "symmetry": "E (⊥ c)", "relative_intensity": 0, "raman_active": true, "kinetic_energy": "O 44%, C 33%, V 16%", "motion": "bends C₁₆H₆O₈ groups"}, {"frequency_cm-1": 128, "symmetry": "B1", "relative_intensity": null, "raman_active": true, "kinetic_energy": "O 63%, C 30%"}, {"frequency_cm-1": 131, "symmetry": "B2", "relative_intensity": null, "raman_active": true, "kinetic_energy": "O 67%, V 21%"}, {"frequency_cm-1": 134, "symmetry": "A2 (∥ c)", "relative_intensity": 0, "raman_active": false, "kinetic_energy": "O 66%, V 18%"}, {"frequency_cm-1": 141, "symmetry": "B1", "relative_intensity": null, "raman_active": true, "kinetic_energy": "O 74%, C 17%"}, {"frequency_cm-1": 146, "symmetry": "A1", "relative_intensity": null, "raman_active": true, "kinetic_energy": "O 71%, C 18%", "motion": "bends C₁₆H₆O₈ groups"}, {"frequency_cm-1": 155, "symmetry": "E (⊥ c)", "relative_intensity": 0, "raman_active": true, "kinetic_energy": "O 46%, C 46%", "motion": "bends C₁₆H₆O₈ groups"}, {"frequency_cm-1": 156, "symmetry": "E (⊥ c)", "relative_intensity": 0, "raman_active": true, "kinetic_energy": "O 60%, C 33%"}, {"frequency_cm-1": 157, "symmetry": "B2", "relative_intensity": null, "raman_active": true, "kinetic_energy": "H 44%, O 41%"}, {"frequency_cm-1": 173, "symmetry": "B1", "relative_intensity": null, "raman_active": true, "kinetic_energy": "C 39%, V 31%, O 23%", "motion": "bends C₁₆H₆O₈ groups"}, {"frequency_cm-1": 175, "symmetry": "A2 (∥ c)", "relative_intensity": 0, "raman_active": false, "kinetic_energy": "O 68%, C 19%", "motion": "bends C₁₆H₆O₈ groups"}, {"frequency_cm-1": 184, "symmetry": "E (⊥ c)", "relative_intensity": 0, "raman_active": true, "kinetic_energy": "O 62%, C 27%", "motion": "bends C₁₆H₆O₈ groups"}, {"frequency_cm-1": 191, "symmetry": "E (⊥ c)", "relative_intensity": 1, "raman_active": true, "kinetic_energy": "O 63%, C 21%", "motion": "bends C₁₆H₆O₈ groups"}, {"frequency_cm-1": 193, "symmetry": "E (⊥ c)", "relative_intensity": 0, "raman_active": true, "kinetic_energy": "O 41%, C 34%"}, {"frequency_cm-1": 205, "symmetry": "A2 (∥ c)", "relative_intensity": 0, "raman_active": false, "kinetic_energy": "C 44%, O 36%", "motion": "bends C₁₆H₆O₈ groups"}, {"frequency_cm-1": 205, "symmetry": "A1", "relative_intensity": null, "raman_active": true, "kinetic_energy": "V 37%, C 31%, O 27%"}, {"frequency_cm-1": 206, "symmetry": "B2", "relative_intensity": null, "raman_active": true, "kinetic_energy": "C 44%, O 35%", "motion": "bends C₁₆H₆O₈ groups"}, {"frequency_cm-1": 214, "symmetry": "E (⊥ c)", "relative_intensity": 0, "raman_active": true, "kinetic_energy": "O 59%, C 26%"}, {"frequency_cm-1": 224, "symmetry": "A1", "relative_intensity": null, "raman_active": true, "kinetic_energy": "O 82%, C 18%", "motion": "bends C₁₆H₆O₈ groups"}, {"frequency_cm-1": 225, "symmetry": "B2", "relative_intensity": null, "raman_active": true, "kinetic_energy": "O 84%", "motion": "bends C₁₆H₆O₈ groups"}, {"frequency_cm-1": 231, "symmetry": "E (⊥ c)", "relative_intensity": 0, "raman_active": true, "kinetic_energy": "O 46%, C 29%"}, {"frequency_cm-1": 235, "symmetry": "B1", "relative_intensity": null, "raman_active": true, "kinetic_energy": "O 64%, C 24%", "motion": "bends C₁₆H₆O₈ groups"}, {"frequency_cm-1": 250, "symmetry": "A2 (∥ c)", "relative_intensity": 2, "raman_active": false, "kinetic_energy": "C 45%, O 25%, V 19%", "motion": "bends C₁₆H₆O₈ groups"}, {"frequency_cm-1": 256, "symmetry": "E (⊥ c)", "relative_intensity": 0, "raman_active": true, "kinetic_energy": "C 56%, O 25%", "motion": "bends C₁₆H₆O₈ groups"}, {"frequency_cm-1": 259, "symmetry": "A1", "relative_intensity": null, "raman_active": true, "kinetic_energy": "O 52%, C 38%", "motion": "bends C₁₆H₆O₈ groups"}, {"frequency_cm-1": 267, "symmetry": "E (⊥ c)", "relative_intensity": 0, "raman_active": true, "kinetic_energy": "O 45%, V 31%, C 20%"}, {"frequency_cm-1": 267, "symmetry": "B1", "relative_intensity": null, "raman_active": true, "kinetic_energy": "O 42%, C 35%, V 17%", "motion": "bends C₁₆H₆O₈ groups"}, {"frequency_cm-1": 268, "symmetry": "A2 (∥ c)", "relative_intensity": 2, "raman_active": false, "kinetic_energy": "O 59%, V 17%"}, {"frequency_cm-1": 274, "symmetry": "E (⊥ c)", "relative_intensity": 0, "raman_active": true, "kinetic_energy": "C 40%, O 31%, V 21%", "motion": "bends C₁₆H₆O₈ groups"}, {"frequency_cm-1": 278, "symmetry": "B2", "relative_intensity": null, "raman_active": true, "kinetic_energy": "O 42%, C 29%, V 23%", "motion": "bends C₁₆H₆O₈ groups"}, {"frequency_cm-1": 290, "symmetry": "A2 (∥ c)", "relative_intensity": 1, "raman_active": false, "kinetic_energy": "V 58%, O 39%"}, {"frequency_cm-1": 295, "symmetry": "B2", "relative_intensity": null, "raman_active": true, "kinetic_energy": "O 64%, H 27%"}, {"frequency_cm-1": 325, "symmetry": "E (⊥ c)", "relative_intensity": 3, "raman_active": true, "kinetic_energy": "H 39%, O 28%, C 23%"}, {"frequency_cm-1": 331, "symmetry": "E (⊥ c)", "relative_intensity": 2, "raman_active": true, "kinetic_energy": "V 44%, O 25%, C 20%"}, {"frequency_cm-1": 331, "symmetry": "B1", "relative_intensity": null, "raman_active": true, "kinetic_energy": "V 66%, O 20%"}, {"frequency_cm-1": 349, "symmetry": "A1", "relative_intensity": null, "raman_active": true, "kinetic_energy": "C 69%, O 23%", "motion": "bends C₁₆H₆O₈ groups"}, {"frequency_cm-1": 349, "symmetry": "A2 (∥ c)", "relative_intensity": 10, "raman_active": false, "kinetic_energy": "H 72%, O 20%", "motion": "turns OH groups"}, {"frequency_cm-1": 365, "symmetry": "B2", "relative_intensity": null, "raman_active": true, "kinetic_energy": "C 67%", "motion": "bends C₁₆H₆O₈ groups"}, {"frequency_cm-1": 399, "symmetry": "E (⊥ c)", "relative_intensity": 1, "raman_active": true, "kinetic_energy": "C 47%, O 25%, V 18%", "motion": "bends C₁₆H₆O₈ groups"}, {"frequency_cm-1": 430, "symmetry": "E (⊥ c)", "relative_intensity": 0, "raman_active": true, "kinetic_energy": "O 50%, C 40%", "motion": "bends C₁₆H₆O₈ groups"}, {"frequency_cm-1": 434, "symmetry": "A2 (∥ c)", "relative_intensity": 5, "raman_active": false, "kinetic_energy": "O 72%", "motion": "shifts OH groups"}, {"frequency_cm-1": 445, "symmetry": "B1", "relative_intensity": null, "raman_active": true, "kinetic_energy": "O 64%, V 25%", "motion": "shifts OH groups"}, {"frequency_cm-1": 465, "symmetry": "E (⊥ c)", "relative_intensity": 0, "raman_active": true, "kinetic_energy": "O 48%, C 35%", "motion": "bends C₁₆H₆O₈ groups"}, {"frequency_cm-1": 475, "symmetry": "A1", "relative_intensity": null, "raman_active": true, "kinetic_energy": "O 47%, C 42%", "motion": "bends C₁₆H₆O₈ groups"}, {"frequency_cm-1": 475, "symmetry": "A2 (∥ c)", "relative_intensity": 4, "raman_active": false, "kinetic_energy": "C 69%, O 20%", "motion": "bends C₁₆H₆O₈ groups"}, {"frequency_cm-1": 476, "symmetry": "B2", "relative_intensity": null, "raman_active": true, "kinetic_energy": "O 66%, C 20%", "motion": "bends C₁₆H₆O₈ groups"}, {"frequency_cm-1": 480, "symmetry": "B1", "relative_intensity": null, "raman_active": true, "kinetic_energy": "C 63%, O 22%", "motion": "bends C₁₆H₆O₈ groups"}, {"frequency_cm-1": 481, "symmetry": "E (⊥ c)", "relative_intensity": 5, "raman_active": true, "kinetic_energy": "O 52%, C 28%", "motion": "bends C₁₆H₆O₈ groups"}, {"frequency_cm-1": 485, "symmetry": "B2", "relative_intensity": null, "raman_active": true, "kinetic_energy": "C 67%, O 19%", "motion": "bends C₁₆H₆O₈ groups"}, {"frequency_cm-1": 485, "symmetry": "A1", "relative_intensity": null, "raman_active": true, "kinetic_energy": "O 63%, C 33%", "motion": "bends C₁₆H₆O₈ groups"}, {"frequency_cm-1": 489, "symmetry": "B1", "relative_intensity": null, "raman_active": true, "kinetic_energy": "O 61%, C 20%, V 18%", "motion": "bends C₁₆H₆O₈ groups"}, {"frequency_cm-1": 496, "symmetry": "A1", "relative_intensity": null, "raman_active": true, "kinetic_energy": "O 42%, V 31%, C 23%", "motion": "stretches V–O"}, {"frequency_cm-1": 501, "symmetry": "E (⊥ c)", "relative_intensity": 9, "raman_active": true, "kinetic_energy": "O 50%, C 26%", "motion": "stretches V–O"}, {"frequency_cm-1": 502, "symmetry": "A2 (∥ c)", "relative_intensity": 7, "raman_active": false, "kinetic_energy": "O 57%, C 21%, V 20%", "motion": "bends C₁₆H₆O₈ groups"}, {"frequency_cm-1": 520, "symmetry": "E (⊥ c)", "relative_intensity": 10, "raman_active": true, "kinetic_energy": "O 49%, V 25%, C 21%", "motion": "stretches V–O"}, {"frequency_cm-1": 533, "symmetry": "E (⊥ c)", "relative_intensity": 2, "raman_active": true, "kinetic_energy": "C 70%, O 18%", "motion": "bends C₁₆H₆O₈ groups"}, {"frequency_cm-1": 537, "symmetry": "B2", "relative_intensity": null, "raman_active": true, "kinetic_energy": "O 67%, H 16%", "motion": "shifts OH groups"}, {"frequency_cm-1": 584, "symmetry": "E (⊥ c)", "relative_intensity": 0, "raman_active": true, "kinetic_energy": "C 66%, O 25%", "motion": "bends C₁₆H₆O₈ groups"}, {"frequency_cm-1": 613, "symmetry": "B1", "relative_intensity": null, "raman_active": true, "kinetic_energy": "O 62%, C 33%", "motion": "bends C₁₆H₆O₈ groups"}, {"frequency_cm-1": 614, "symmetry": "A2 (∥ c)", "relative_intensity": 4, "raman_active": false, "kinetic_energy": "O 63%, C 32%", "motion": "bends C₁₆H₆O₈ groups"}, {"frequency_cm-1": 615, "symmetry": "A1", "relative_intensity": null, "raman_active": true, "kinetic_energy": "O 55%, C 37%", "motion": "bends C₁₆H₆O₈ groups"}, {"frequency_cm-1": 636, "symmetry": "B2", "relative_intensity": null, "raman_active": true, "kinetic_energy": "O 62%, C 35%", "motion": "bends C₁₆H₆O₈ groups"}, {"frequency_cm-1": 641, "symmetry": "E (⊥ c)", "relative_intensity": 0, "raman_active": true, "kinetic_energy": "O 45%, C 45%", "motion": "bends C₁₆H₆O₈ groups"}, {"frequency_cm-1": 667, "symmetry": "A2 (∥ c)", "relative_intensity": 6, "raman_active": false, "kinetic_energy": "C 79%, O 18%", "motion": "bends C₁₆H₆O₈ groups"}, {"frequency_cm-1": 670, "symmetry": "B1", "relative_intensity": null, "raman_active": true, "kinetic_energy": "C 80%, O 17%", "motion": "bends C₁₆H₆O₈ groups"}, {"frequency_cm-1": 672, "symmetry": "E (⊥ c)", "relative_intensity": 0, "raman_active": true, "kinetic_energy": "C 50%, O 40%", "motion": "bends C₁₆H₆O₈ groups"}, {"frequency_cm-1": 703, "symmetry": "E (⊥ c)", "relative_intensity": 2, "raman_active": true, "kinetic_energy": "C 60%, O 28%", "motion": "bends C₁₆H₆O₈ groups"}, {"frequency_cm-1": 712, "symmetry": "E (⊥ c)", "relative_intensity": 1, "raman_active": true, "kinetic_energy": "C 58%, H 33%", "motion": "bends C₁₆H₆O₈ groups"}, {"frequency_cm-1": 715, "symmetry": "E (⊥ c)", "relative_intensity": 3, "raman_active": true, "kinetic_energy": "C 56%, H 24%, O 20%", "motion": "bends C₁₆H₆O₈ groups"}, {"frequency_cm-1": 723, "symmetry": "E (⊥ c)", "relative_intensity": 3, "raman_active": true, "kinetic_energy": "C 50%, O 45%", "motion": "bends C₁₆H₆O₈ groups"}, {"frequency_cm-1": 769, "symmetry": "B2", "relative_intensity": null, "raman_active": true, "kinetic_energy": "O 52%, C 47%", "motion": "bends C₁₆H₆O₈ groups"}, {"frequency_cm-1": 770, "symmetry": "E (⊥ c)", "relative_intensity": 0, "raman_active": true, "kinetic_energy": "C 77%", "motion": "bends C₁₆H₆O₈ groups"}, {"frequency_cm-1": 772, "symmetry": "E (⊥ c)", "relative_intensity": 3, "raman_active": true, "kinetic_energy": "C 72%, H 16%", "motion": "bends C₁₆H₆O₈ groups"}, {"frequency_cm-1": 779, "symmetry": "A1", "relative_intensity": null, "raman_active": true, "kinetic_energy": "O 52%, C 47%", "motion": "bends C₁₆H₆O₈ groups"}, {"frequency_cm-1": 792, "symmetry": "A2 (∥ c)", "relative_intensity": 0, "raman_active": false, "kinetic_energy": "C 83%", "motion": "bends C₁₆H₆O₈ groups"}, {"frequency_cm-1": 794, "symmetry": "B2", "relative_intensity": null, "raman_active": true, "kinetic_energy": "C 80%", "motion": "bends C₁₆H₆O₈ groups"}, {"frequency_cm-1": 796, "symmetry": "B1", "relative_intensity": null, "raman_active": true, "kinetic_energy": "C 83%", "motion": "bends C₁₆H₆O₈ groups"}, {"frequency_cm-1": 796, "symmetry": "A1", "relative_intensity": null, "raman_active": true, "kinetic_energy": "C 78%, O 17%", "motion": "bends C₁₆H₆O₈ groups"}, {"frequency_cm-1": 822, "symmetry": "A2 (∥ c)", "relative_intensity": 0, "raman_active": false, "kinetic_energy": "O 53%, C 46%"}, {"frequency_cm-1": 828, "symmetry": "B1", "relative_intensity": null, "raman_active": true, "kinetic_energy": "O 54%, C 45%"}, {"frequency_cm-1": 888, "symmetry": "A2 (∥ c)", "relative_intensity": 10, "raman_active": false, "kinetic_energy": "H 85%", "motion": "turns OH groups"}, {"frequency_cm-1": 901, "symmetry": "E (⊥ c)", "relative_intensity": 2, "raman_active": true, "kinetic_energy": "H 83%", "motion": "turns OH groups"}, {"frequency_cm-1": 911, "symmetry": "B2", "relative_intensity": null, "raman_active": true, "kinetic_energy": "H 85%", "motion": "turns OH groups"}, {"frequency_cm-1": 920, "symmetry": "E (⊥ c)", "relative_intensity": 0, "raman_active": true, "kinetic_energy": "H 59%, C 40%", "motion": "bends C₁₆H₆O₈ groups"}, {"frequency_cm-1": 937, "symmetry": "E (⊥ c)", "relative_intensity": 0, "raman_active": true, "kinetic_energy": "C 51%, H 45%", "motion": "bends C₁₆H₆O₈ groups"}, {"frequency_cm-1": 948, "symmetry": "E (⊥ c)", "relative_intensity": 0, "raman_active": true, "kinetic_energy": "H 54%, C 38%", "motion": "bends C₁₆H₆O₈ groups"}, {"frequency_cm-1": 948, "symmetry": "E (⊥ c)", "relative_intensity": 0, "raman_active": true, "kinetic_energy": "H 62%, C 36%", "motion": "bends C₁₆H₆O₈ groups"}, {"frequency_cm-1": 950, "symmetry": "A2 (∥ c)", "relative_intensity": 0, "raman_active": false, "kinetic_energy": "H 68%, C 31%", "motion": "bends C₁₆H₆O₈ groups"}, {"frequency_cm-1": 950, "symmetry": "B1", "relative_intensity": null, "raman_active": true, "kinetic_energy": "H 69%, C 31%", "motion": "bends C₁₆H₆O₈ groups"}, {"frequency_cm-1": 950, "symmetry": "A1", "relative_intensity": null, "raman_active": true, "kinetic_energy": "H 65%, C 34%", "motion": "bends C₁₆H₆O₈ groups"}, {"frequency_cm-1": 951, "symmetry": "B2", "relative_intensity": null, "raman_active": true, "kinetic_energy": "H 65%, C 34%", "motion": "bends C₁₆H₆O₈ groups"}, {"frequency_cm-1": 962, "symmetry": "E (⊥ c)", "relative_intensity": 0, "raman_active": true, "kinetic_energy": "C 55%, O 33%", "motion": "stretches C–C"}, {"frequency_cm-1": 964, "symmetry": "E (⊥ c)", "relative_intensity": 0, "raman_active": true, "kinetic_energy": "C 53%, O 28%, H 19%", "motion": "stretches C–C"}, {"frequency_cm-1": 970, "symmetry": "B2", "relative_intensity": null, "raman_active": true, "kinetic_energy": "C 73%, O 16%", "motion": "stretches C–C"}, {"frequency_cm-1": 971, "symmetry": "A1", "relative_intensity": null, "raman_active": true, "kinetic_energy": "C 73%, O 17%", "motion": "stretches C–C"}, {"frequency_cm-1": 1012, "symmetry": "A2 (∥ c)", "relative_intensity": 0, "raman_active": false, "kinetic_energy": "C 92%", "motion": "stretches C–C"}, {"frequency_cm-1": 1012, "symmetry": "B1", "relative_intensity": null, "raman_active": true, "kinetic_energy": "C 92%", "motion": "stretches C–C"}, {"frequency_cm-1": 1020, "symmetry": "A1", "relative_intensity": null, "raman_active": true, "kinetic_energy": "C 90%", "motion": "stretches C–C"}, {"frequency_cm-1": 1021, "symmetry": "B2", "relative_intensity": null, "raman_active": true, "kinetic_energy": "C 90%", "motion": "stretches C–C"}, {"frequency_cm-1": 1111, "symmetry": "B1", "relative_intensity": null, "raman_active": true, "kinetic_energy": "H 63%, C 36%", "motion": "bends C₁₆H₆O₈ groups"}, {"frequency_cm-1": 1111, "symmetry": "A2 (∥ c)", "relative_intensity": 3, "raman_active": false, "kinetic_energy": "H 63%, C 36%", "motion": "bends C₁₆H₆O₈ groups"}, {"frequency_cm-1": 1132, "symmetry": "E (⊥ c)", "relative_intensity": 0, "raman_active": true, "kinetic_energy": "H 67%, C 25%", "motion": "bends C₁₆H₆O₈ groups"}, {"frequency_cm-1": 1139, "symmetry": "E (⊥ c)", "relative_intensity": 1, "raman_active": true, "kinetic_energy": "H 63%, C 28%", "motion": "bends C₁₆H₆O₈ groups"}, {"frequency_cm-1": 1173, "symmetry": "B2", "relative_intensity": null, "raman_active": true, "kinetic_energy": "H 59%, C 32%", "motion": "bends C₁₆H₆O₈ groups"}, {"frequency_cm-1": 1173, "symmetry": "A1", "relative_intensity": null, "raman_active": true, "kinetic_energy": "H 59%, C 32%", "motion": "bends C₁₆H₆O₈ groups"}, {"frequency_cm-1": 1211, "symmetry": "B1", "relative_intensity": null, "raman_active": true, "kinetic_energy": "C 69%, O 24%", "motion": "stretches C–C"}, {"frequency_cm-1": 1212, "symmetry": "A2 (∥ c)", "relative_intensity": 0, "raman_active": false, "kinetic_energy": "C 70%, O 24%", "motion": "stretches C–C"}, {"frequency_cm-1": 1273, "symmetry": "E (⊥ c)", "relative_intensity": 0, "raman_active": true, "kinetic_energy": "H 79%, C 20%", "motion": "bends C₁₆H₆O₈ groups"}, {"frequency_cm-1": 1275, "symmetry": "E (⊥ c)", "relative_intensity": 1, "raman_active": true, "kinetic_energy": "H 78%, C 22%", "motion": "bends C₁₆H₆O₈ groups"}, {"frequency_cm-1": 1321, "symmetry": "B2", "relative_intensity": null, "raman_active": true, "kinetic_energy": "C 70%, O 18%", "motion": "stretches C–C"}, {"frequency_cm-1": 1325, "symmetry": "A1", "relative_intensity": null, "raman_active": true, "kinetic_energy": "C 72%, O 16%", "motion": "stretches C–C"}, {"frequency_cm-1": 1363, "symmetry": "E (⊥ c)", "relative_intensity": 30, "raman_active": true, "kinetic_energy": "C 76%", "motion": "stretches C–C antisymmetrically"}, {"frequency_cm-1": 1375, "symmetry": "E (⊥ c)", "relative_intensity": 0, "raman_active": true, "kinetic_energy": "C 94%", "motion": "stretches C–C antisymmetrically"}, {"frequency_cm-1": 1385, "symmetry": "E (⊥ c)", "relative_intensity": 7, "raman_active": true, "kinetic_energy": "C 68%, O 29%", "motion": "stretches C–O symmetrically"}, {"frequency_cm-1": 1400, "symmetry": "E (⊥ c)", "relative_intensity": 49, "raman_active": true, "kinetic_energy": "C 72%, O 24%", "motion": "stretches C–O symmetrically"}, {"frequency_cm-1": 1411, "symmetry": "A2 (∥ c)", "relative_intensity": 23, "raman_active": false, "kinetic_energy": "C 67%, O 25%", "motion": "stretches C–O symmetrically"}, {"frequency_cm-1": 1411, "symmetry": "B1", "relative_intensity": null, "raman_active": true, "kinetic_energy": "C 68%, O 24%", "motion": "stretches C–O symmetrically"}, {"frequency_cm-1": 1435, "symmetry": "E (⊥ c)", "relative_intensity": 16, "raman_active": true, "kinetic_energy": "C 84%", "motion": "stretches C–C"}, {"frequency_cm-1": 1444, "symmetry": "B2", "relative_intensity": null, "raman_active": true, "kinetic_energy": "C 78%, O 22%", "motion": "stretches C–O symmetrically"}, {"frequency_cm-1": 1455, "symmetry": "A1", "relative_intensity": null, "raman_active": true, "kinetic_energy": "C 77%, O 22%", "motion": "stretches C–O symmetrically"}, {"frequency_cm-1": 1456, "symmetry": "A2 (∥ c)", "relative_intensity": 26, "raman_active": false, "kinetic_energy": "C 79%", "motion": "stretches C–C"}, {"frequency_cm-1": 1459, "symmetry": "B1", "relative_intensity": null, "raman_active": true, "kinetic_energy": "C 79%", "motion": "stretches C–C"}, {"frequency_cm-1": 1476, "symmetry": "E (⊥ c)", "relative_intensity": 0, "raman_active": true, "kinetic_energy": "C 81%, H 16%", "motion": "stretches C–C"}, {"frequency_cm-1": 1477, "symmetry": "A1", "relative_intensity": null, "raman_active": true, "kinetic_energy": "C 81%", "motion": "stretches C–C"}, {"frequency_cm-1": 1482, "symmetry": "B2", "relative_intensity": null, "raman_active": true, "kinetic_energy": "C 84%", "motion": "stretches C–C"}, {"frequency_cm-1": 1532, "symmetry": "A2 (∥ c)", "relative_intensity": 100, "raman_active": false, "kinetic_energy": "C 75%, O 22%", "motion": "stretches C–O antisymmetrically"}, {"frequency_cm-1": 1532, "symmetry": "E (⊥ c)", "relative_intensity": 3, "raman_active": true, "kinetic_energy": "C 74%, O 25%", "motion": "stretches C–O antisymmetrically"}, {"frequency_cm-1": 1539, "symmetry": "B1", "relative_intensity": null, "raman_active": true, "kinetic_energy": "C 74%, O 24%", "motion": "stretches C–O antisymmetrically"}, {"frequency_cm-1": 1546, "symmetry": "A1", "relative_intensity": null, "raman_active": true, "kinetic_energy": "C 75%, O 22%", "motion": "stretches C–O antisymmetrically"}, {"frequency_cm-1": 1594, "symmetry": "E (⊥ c)", "relative_intensity": 17, "raman_active": true, "kinetic_energy": "C 73%, O 25%", "motion": "stretches C–O antisymmetrically"}, {"frequency_cm-1": 1607, "symmetry": "B2", "relative_intensity": null, "raman_active": true, "kinetic_energy": "C 79%, O 16%"}, {"frequency_cm-1": 1619, "symmetry": "E (⊥ c)", "relative_intensity": 3, "raman_active": true, "kinetic_energy": "C 88%", "motion": "stretches C–C antisymmetrically"}, {"frequency_cm-1": 1626, "symmetry": "E (⊥ c)", "relative_intensity": 2, "raman_active": true, "kinetic_energy": "C 93%", "motion": "stretches C–C antisymmetrically"}, {"frequency_cm-1": 1628, "symmetry": "A1", "relative_intensity": null, "raman_active": true, "kinetic_energy": "C 92%", "motion": "stretches C–C antisymmetrically"}, {"frequency_cm-1": 1634, "symmetry": "A2 (∥ c)", "relative_intensity": 1, "raman_active": false, "kinetic_energy": "C 92%", "motion": "stretches C–C antisymmetrically"}, {"frequency_cm-1": 1634, "symmetry": "B1", "relative_intensity": null, "raman_active": true, "kinetic_energy": "C 92%", "motion": "stretches C–C antisymmetrically"}, {"frequency_cm-1": 1643, "symmetry": "B2", "relative_intensity": null, "raman_active": true, "kinetic_energy": "C 84%"}, {"frequency_cm-1": 3178, "symmetry": "E (⊥ c)", "relative_intensity": 0, "raman_active": true, "kinetic_energy": "H 92%", "motion": "stretches C–H"}, {"frequency_cm-1": 3179, "symmetry": "A2 (∥ c)", "relative_intensity": 0, "raman_active": false, "kinetic_energy": "H 92%", "motion": "stretches C–H"}, {"frequency_cm-1": 3179, "symmetry": "B1", "relative_intensity": null, "raman_active": true, "kinetic_energy": "H 92%", "motion": "stretches C–H"}, {"frequency_cm-1": 3186, "symmetry": "A1", "relative_intensity": null, "raman_active": true, "kinetic_energy": "H 92%", "motion": "stretches C–H"}, {"frequency_cm-1": 3186, "symmetry": "E (⊥ c)", "relative_intensity": 0, "raman_active": true, "kinetic_energy": "H 92%", "motion": "stretches C–H"}, {"frequency_cm-1": 3186, "symmetry": "B2", "relative_intensity": null, "raman_active": true, "kinetic_energy": "H 92%", "motion": "stretches C–H"}, {"frequency_cm-1": 3207, "symmetry": "A2 (∥ c)", "relative_intensity": 0, "raman_active": false, "kinetic_energy": "H 92%", "motion": "stretches C–H"}, {"frequency_cm-1": 3207, "symmetry": "B1", "relative_intensity": null, "raman_active": true, "kinetic_energy": "H 92%", "motion": "stretches C–H"}, {"frequency_cm-1": 3210, "symmetry": "A1", "relative_intensity": null, "raman_active": true, "kinetic_energy": "H 92%", "motion": "stretches C–H"}, {"frequency_cm-1": 3210, "symmetry": "B2", "relative_intensity": null, "raman_active": true, "kinetic_energy": "H 92%", "motion": "stretches C–H"}, {"frequency_cm-1": 3788, "symmetry": "A1", "relative_intensity": null, "raman_active": true, "kinetic_energy": "H 94%", "motion": "stretches O–H"}, {"frequency_cm-1": 3788, "symmetry": "E (⊥ c)", "relative_intensity": 3, "raman_active": true, "kinetic_energy": "H 94%", "motion": "stretches O–H"}, {"frequency_cm-1": 3788, "symmetry": "B1", "relative_intensity": null, "raman_active": true, "kinetic_energy": "H 94%", "motion": "stretches O–H"}]}, "structure": {"cell": {"a": 15.106, "c": 12.076}, "sites": [["V", "8e", 0.1896, 0.8104, 0], ["H", "8c", 0, 0, 0.1165], ["H", "8f", 0.6874, 0.25, 0.125], ["H", "16g", 0.0664, 0.6258, 0.8276], ["C", "8c", 0, 0, 0.2061], ["C", "8c", 0, 0, 0.439], ["C", "16g", 0.0382, 0.5695, 0.8703], ["C", "16g", 0.0403, 0.5684, 0.9856], ["C", "16g", 0.0886, 0.64, 0.0449], ["O", "8f", 0.7512, 0.25, 0.125], ["O", "16g", 0.103, 0.7108, -0.0078], ["O", "16g", 0.1138, 0.6234, 0.1423]], "relaxed_in": "r²SCAN+rVV10", "starting_structure": "a measured one from the Crystallography Open Database"}, "ground_state": {"method": "r²SCAN+rVV10", "program": "dft", "energy_above_hull_meV_per_atom": 175, "magnetic_order": "antiferromagnetic"}, "notes_on_the_results": {"notes": ["The Born charges, as means over directions and each element's atoms, are 3.32 for V, 0.16 for H, 0.44 for C and −1.50 for O. A line's dipole needn't follow from the mean Born charges, since their principal values run from 2.75 to 4.37 for V, from −0.51 to 3.34 for C and from −3.45 to −0.36 for O."]}, "run_times": {"this_property": ["r²SCAN+rVV10 finite-difference Γ-point phonons with their ground state (72 atoms, 3×3×3 k-mesh, spin-polarised): 3.6 h on 16 vCPUs (Intel Xeon).", "r²SCAN+rVV10 single point with Berry-phase polarisation, 55 runs (72 atoms, 3×3×3 k-mesh, spin-polarised): 80 s to 5.1 min each on 16 vCPUs, summing to 2.4 h.", "HSE06 single point (72 atoms, 2×2×2 k-mesh, spin-polarised): 4.7 min on 16 vCPUs (Intel Xeon).", "HSE06 DFPT permittivity and Born charges with their ground state (72 atoms, 2×2×2 k-mesh, further k-points of its own for the field's response, spin-polarised): 37 min on 32 vCPUs (Intel Xeon).", "Together these used 117 vCPU-hours."]}}